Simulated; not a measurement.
{"formula": "Sc6Sb2P", "space_group": "P-62m", "property": "Mössbauer parameters", "of": {"nucleus": "121Sb"}, "method": {"name": "r²SCAN", "program": "dft", "known_error": "In our tests its isomer shifts missed 16 measured ones by 0.5 mm/s on average, and its quadrupole couplings missed 83 measured ones of various elements, three of them Sb's, by 10% in the median."}, "notes": ["The parameters are for atoms at rest. Velocities are for the γ ray of 37.13 keV. The coupling is eQVzz, for the ground level's tabulated quadrupole moment Q of −543 mb (Stone, IAEA, INDC(NDS)-0833, 2021).", "The hyperfine field rests on the calculated magnetic order, leaves out its orbital and dipolar parts, and isn't given as a value. At Sb in Pd₂MnSb it was 15% too large (Phys. Rev. C 13, OSTI 7362589).", "The isomer shift is against InSb, from the density at the nucleus by a straight line that is fitted to the measured shifts of 16 sites. In our tests that line put InSb itself at +0.47 mm/s, and not at zero. How well it ranks similar crystals hasn't been tested.", "Spin–orbit coupling is left out, which can move the gradients at and beside Sb. In our tests it moved some heavy elements' by next to nothing, and Bi's in Bi₂Se₃ by over half.", "The gradients are those of the magnetic state, whose order, uneven filling of the orbitals or slight distortion can give a site a gradient or an asymmetry that the structure's symmetry forbids."], "caution": "The crystal's structure or ground state is in some doubt; see the notes after the results.", "values": {"sites": {"Sb": {"isomer_shift_mm_per_s": 1.96, "quadrupole_coupling_mm_per_s": 0.46, "Vzz_1e21_V_per_m2": -1.04, "asymmetry": 0.28, "Vzz_axis": "along c", "contact_hyperfine_field_T": null}}}, "structure": {"cell": {"a": 7.556, "c": 3.918}, "sites": [["Sc", "3f", 0.2415, 0, 0], ["Sc", "3g", 0.606, 0, 0.5], ["Sb", "2c", "1/3", "2/3", 0], ["P", "1b", 0, 0, 0.5]], "relaxed_in": "r²SCAN", "starting_structure": "a calculated one from the Alexandria database"}, "ground_state": {"method": "r²SCAN", "program": "dft", "energy_above_hull_meV_per_atom": 27, "magnetic_order": "ferromagnetic", "kind_of_order_is_decided_in_this_method": false}, "notes_on_the_results": {"notes": ["At Sb the calculation gives a contact hyperfine field of +2.8 T, counted as positive along the crystal's net spin moment.", "By Löwdin's projections, Sb's valence shell holds 1.54 s and 4.05 p electrons, of which the p orbital along the axis of Vzz holds 1.35 electrons, and the two across it 1.35 each on average. These counts move charge from anions to cations, so they compare only between sites with like neighbours, and to about 0.03 electron. In our tests an imbalance of under 0.2 electron followed the gradient poorly. In a few test crystals an s electron was worth about −19 mm/s of shift, and a p electron +1.", "The remaining notes are on the crystal's structure and ground state.", "The magnetic order is undecided, since the lowest states are too close to rank with confidence. DFT often gives a metal weak moments that the real one lacks, so this one's may not be real.", "In its magnetic order, a distortion shifts atoms by up to 0.02 Å, which is averaged out in the structure that is given."]}, "run_times": {"this_property": ["r²SCAN single point with electric field gradients, 2 runs (9 atoms, spin-polarised): 2.0 min (1,040 k-points) and 4.9 min (2,112 k-points) on 16 vCPUs (AMD EPYC).", "r²SCAN single point (9 atoms, 624 k-points, spin-polarised): 80 s on 16 vCPUs (AMD EPYC).", "Together these used 2.2 vCPU-hours."]}}